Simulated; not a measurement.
{"step": "Rh(cyclo[C(CH2)CHCHCHCH])(chd)* → Rh(chd)* + cyclo[C(CH2)CHCHCHCH]*", "abbreviations": {"chd": "1,3-cyclohexadiene, C6H8"}, "face": "Rh(100)", "about": "Part of a network of reactions for the thermal atomic layer deposition of Rh on itself. The slab was cut from the crystal at rev-vdW-DF2's lattice (a = 3.811 Å), and is 7.6 Å thick, with its lowest 60% of atoms held. In rev-vdW-DF2 its surface energy is 14% above that of the lowest face that was tried, (111). In rev-vdW-DF2's tests of this slab with Cl, CO and an adatom, a finer k-mesh than the energies' moved an energy of adsorption by up to 0.01 eV (0.6%), a wider cell (where the site was the same) by 0.007 eV (0.4%), and more held layers by 0.02 eV (1.1%), where the percentages are of those energies' mean size.", "method": "Plane-wave PAW DFT in our DFT code. rev-vdW-DF2 made the structures and vibrations, from starts that learned potentials proposed, and r²SCAN+rVV10, optB88-vdW and RPBE are single points on those structures. optB88-vdW is close kin to rev-vdW-DF2, so their agreement shows little, and RPBE has no dispersion, so it binds large fragments too weakly. A star marks what is adsorbed. Each fragment is alone in its cell on a clean face, where a film that grows is crowded and rough. Energies are electronic, with no zero-point energy unless they say so. The slab is Rh125, with its lowest 75 atoms held, in a cell of 1.82 nm² by 25 Å, with a dipole correction. Its k-mesh is 2×2 shifted for structures and 3×3 shifted for energies, which are extrapolated from a Gaussian smearing of 0.2 eV. Each energy had a search for lower electronic states. rev-vdW-DF2's also tested for a magnet, and the other methods have spin only where it found one. Wavenumbers are with the slab held still, so by the reduced mass the stretch of a bond to one of its atoms is too low, by up to about half where that atom is much the lighter. Reactants and products are each at their lowest found, and apart, from runs that aren't among those timed here. Atoms count as bonded within 1.22 times the sum of their covalent radii plus 0.1 Å, and hollows of different stacking aren't told apart.", "search": "The learned potential PET-MAD began 32 scans, and refined the lowest, which it also tried at 24 other places. Another learned potential climbed from 32 copies of the lowest tops. DFT tried 1 of the lowest paths, and a lower one may exist. Moves between sites and conformers are taken to be faster than the step. One calculator jumped between all these structures, which is the likely cause of any warning on its trajectory's energy.", "known_errors": ["Against 15 barriers of small molecules on Ru, Rh, Ir and NiAl, derived from measurements (three are those of functionals that match molecular beams, one of them RPBE), the mean absolute error was 0.41 eV (46% of the mean size) in rev-vdW-DF2, 0.50 (55%) in r²SCAN+rVV10, 0.35 (39%) in optB88-vdW and 0.16 (18%) in RPBE. On average rev-vdW-DF2 put the 7 from the gas 0.56 eV (77%) too low, the 5 splittings on the surface 0.29 eV (31%) too low and the 3 recombinations 0.28 eV (22%) too high. In rev-vdW-DF2, 29 differences between them of over 0.2 eV (0.87 on average) were 58% off, and 86% had the right sign. So rev-vdW-DF2 missed our pass mark (0.2 eV and 25%, with differences under 50% off and 85% right in sign). RPBE met it. Trends between faces are barely tested. No measured case had a halogen, a precursor or a large ligand, or was on Mo or a silicide.", "In all 26 whole reactions that were checked against tabulated enthalpies (of metal halides, carbonyls and RuO₄), all four methods put the way from the gaseous precursor to the film too far uphill, by a mean 1.6 to 1.9 eV a molecule (47% to 57% of the mean size). Their spread doesn't show this error, and how it's shared among the steps is unknown.", "A random 162 steps were searched again on PET-MAD alone, about three times as hard and from another seed. In rev-vdW-DF2 its top was over 0.1 eV lower (about 14% of a typical barrier) in 24, and that much higher in 11. Only 10 of the lower ones were converged saddles that lead to the products, and those were at most 0.5 eV lower.", "As a test of the program alone, VASP made r²SCAN+rVV10 single points on the same structures for 1099 steps of smaller fragments without spin. Its barriers differed from our DFT code's by a mean 0.004 eV (0.6% of their mean size), and by at most 0.03."], "outcome": "The top is a saddle that was converged on DFT's forces, with a negative curvature along its mode. DFT relaxations from its two sides gave the structures before and after it. Those could stop at 0.05 eV/Å, so either may be a shelf and no true minimum.", "top_above_the_reactants_eV": {"rev-vdW-DF2": 0.19, "r²SCAN+rVV10": 0.13, "optB88-vdW": 0.21, "RPBE": 0.21, "range": "0.08 eV, 43% of their mean size (0.08 eV without RPBE)"}, "reaction_energy_eV": {"rev-vdW-DF2": -0.13, "r²SCAN+rVV10": -0.15, "optB88-vdW": -0.15, "RPBE": -0.26, "range": "0.13 eV, 75% of their mean size (0.02 eV without RPBE)", "signs": "agree"}, "rates": {"about": "By transition-state theory, at kT/h over the highest in free energy of the top and the two sides, with no tunnelling, diffusion or count of equivalent paths. Where two fragments meet, a constant is per site, and is to be multiplied by both coverages. The adsorbate's atoms vibrate harmonically on a rigid slab, with imaginary modes and those under 50 cm⁻¹ raised to that, which understates the entropy of what is loosely bound.", "°C": [200, 300, 400], "forward": {"rev-vdW-DF2_zero_point_change_to_the_top_eV": -0.03, "rev-vdW-DF2_prefactor_over_the_top_at_300_°C_per_s": "1.7e+12", "log10_rate_constant_per_s": {"rev-vdW-DF2": [10.6, 10.9, 11.1], "r²SCAN+rVV10": [11.1, 11.4, 11.5], "optB88-vdW": [10.3, 10.7, 10.9], "RPBE": [10.4, 10.7, 11.0], "range": [0.8, 0.7, 0.6], "range_without_RPBE": [0.8, 0.7, 0.6]}}, "backward": {"rev-vdW-DF2_zero_point_change_to_the_top_eV": -0.05, "rev-vdW-DF2_prefactor_over_the_top_at_300_°C_per_s": "1.9e+12", "log10_rate_constant_per_s": {"rev-vdW-DF2": [9.4, 9.9, 10.3], "r²SCAN+rVV10": [9.7, 10.2, 10.5], "optB88-vdW": [8.9, 9.5, 10.0], "RPBE": [7.8, 8.6, 9.2], "range": [1.9, 1.6, 1.3], "range_without_RPBE": [0.8, 0.7, 0.5]}}}, "in_rev-vdW-DF2": {"apart": {"Rh(cyclo[C(CH2)CHCHCHCH])(chd)*": "Rh to 4 Rh; C to 1 Rh (×7)", "Rh(chd)*": "Rh to 4 Rh; C to 1 Rh (×2)", "cyclo[C(CH2)CHCHCHCH]*": "C to 1 Rh (×6)"}, "along_the_path": {"before": {"eV_against_the_top_on_the_structures_mesh": -0.05, "parting_Rh1–C8_Å": 2.54, "bonded": "Rh to 4 Rh; C to 1 Rh (×8)"}, "top": {"eV_against_the_top_on_the_structures_mesh": 0.0, "parting_Rh1–C8_Å": 2.87, "bonded": "Rh to 4 Rh; C to 2 Rh; C to 1 Rh (×7)"}, "after": {"eV_against_the_top_on_the_structures_mesh": -0.07, "parting_Rh1–C8_Å": 3.12, "bonded": "Rh to 4 Rh; C to 1 Rh (×8)"}}, "at_the_top": {"bonds_to_the_slab_Å": {"Rh1–Rh(s)": [2.52, 2.59, 2.59, 2.65], "C2–Rh(s)": [2.38, 2.4], "C5–Rh(s)": [2.13], "C6–Rh(s)": [2.12], "C8–Rh(s)": [2.14], "C10–Rh(s)": [2.16], "C12–Rh(s)": [2.34], "C16–Rh(s)": [2.17], "C18–Rh(s)": [2.15]}, "own_bonds_Å": {"C2–C5": 1.45, "C5–C6": 1.48, "C6–C8": 1.5, "C8–C10": 1.48, "C5–C12": 1.45, "C10–C12": 1.45, "Rh1–C14": 2.17, "C14–C16": 1.46, "C16–C18": 1.47, "C18–C20": 1.52, "C20–C23": 1.54, "Rh1–C26": 2.14, "C14–C26": 1.42, "C23–C26": 1.51}, "bader_charge_e": -0.35, "bader_charges_e": {"Rh1": 0.12, "C2": -0.15, "C5": -0.07, "C6": -0.1, "C8": -0.09, "C10": -0.09, "C12": -0.1, "C14": -0.08, "C16": -0.09, "C18": -0.1, "C20": 0.02, "C23": 0.05, "C26": -0.09}, "work_function_eV": {"clean": 5.37, "with_it": 4.32}, "d_band_centre_of_the_bonded_atoms_when_clean_eV": -1.69, "largest_move_of_a_slab_atom_Å": 0.18, "wavenumbers_cm-1": "33i 64 94 114 126 135 139 147 164 194 217 286 302 331 334 371 378 403 442 498 509 548 572 581 607 655 687 740 746 761 774 800 812 817 853 860 871 880 889 902 915 917 935 955 980 1001 1014 1038 1088 1115 1149 1155 1179 1204 1235 1257 1265 1275 1296 1311 1327 1344 1355 1359 1393 1402 1432 2540 2791 2875 2877 2934 2937 2957 2986 3000 3010 3035 3061 3063 3096", "structure_Å": "Rh1 0.00 0.00 1.76; C2 5.48 3.71 2.03; H3 5.66 4.68 2.50; H4 6.24 2.95 2.27; C5 4.11 3.23 2.05; C6 3.64 1.83 2.01; H7 4.16 1.06 2.59; C8 2.14 1.89 2.06; H9 1.64 1.20 2.78; C10 1.75 3.31 2.10; H11 0.84 3.64 2.61; C12 2.96 4.11 2.09; H13 3.00 5.15 2.41; C14 -0.92 -1.65 2.82; H15 -0.11 -2.37 2.97; C16 -2.09 -2.14 2.08; H17 -2.19 -3.24 2.06; C18 -3.37 -1.42 2.13; H19 -4.21 -2.05 2.47; C20 -3.35 -0.02 2.72; H21 -4.36 0.26 3.05; H22 -3.07 0.72 1.92; C23 -2.33 0.18 3.85; H24 -2.22 1.26 4.04; H25 -2.73 -0.25 4.79; C26 -0.99 -0.47 3.60; H27 -0.26 -0.35 4.41; Rh(s) -1.34 -1.52 0.14; Rh(s) -1.27 1.30 0.02; Rh(s) 1.43 -1.43 0.04; Rh(s) 1.49 1.32 0.10; Rh(s) 4.13 4.03 0.07; Rh(s) 6.82 3.96 0.07; Rh(s) 4.11 1.27 0.02; Rh(s) 1.41 3.97 0.07; Rh(s) -3.98 -1.43 0.07"}}, "notes": ["Whatever has over nine atoms other than H is in a wider cell than the rest. Each energy is taken against its own cell's clean slab."], "doubts": ["Some of these results are doubtful; see the notes after them."], "notes_on_the_results": {"doubts": ["Rh(cyclo[C(CH2)CHCHCHCH])(chd)* has a ring that lies on the slab, and holds its Rh by only one carbon, so it's well on the way to splitting."]}, "run_times": ["a search for a fragment's poses with the learned potential PET-MAD (152 atoms): 1,810 s on 16 vCPUs (AMD EPYC).", "a search for a step's saddles with the learned potential PET-MAD (152 atoms): 1,772 s on 16 vCPUs (AMD EPYC).", "rev-vdW-DF2 search for a saddle and its ends in our DFT code, with the learned potential PET-MAD choosing the steps (152 atoms): 2,025 s on 16 vCPUs (Intel Xeon).", "rev-vdW-DF2 relaxation of a slab in our DFT code (125 atoms): 209 s on 16 vCPUs (Intel Xeon).", "a run of our DFT code that needed more memory, 2 runs (125 to 152 atoms): 912 to 944 s each on 16 vCPUs (Intel Xeon).", "rev-vdW-DF2 single point on a slab in our DFT code, with a search for lower electronic states, 2 runs (125 to 152 atoms): 367 to 1,073 s each on 32 vCPUs (AMD EPYC, Intel Xeon).", "r²SCAN+rVV10 single point on a slab in our DFT code, with a search for lower electronic states, 2 runs (125 to 152 atoms): 561 to 937 s each on 16 vCPUs (Intel Xeon).", "optB88-vdW single point on a slab in our DFT code, with a search for lower electronic states, 2 runs (125 to 152 atoms): 151 to 706 s each on 16 vCPUs (AMD EPYC, Intel Xeon).", "RPBE single point on a slab in our DFT code, with a search for lower electronic states, 2 runs (125 to 152 atoms): 257 to 285 s each on 16 vCPUs (Intel Xeon).", "rev-vdW-DF2 single point on a slab in our DFT code, with a search for lower electronic states (125 atoms): 210 s on 16 vCPUs (Intel Xeon).", "searches for saddles and their ends with a learned potential, and not DFT (152 atoms): 14 s on one shared H100.", "rev-vdW-DF2 force constants of an adsorbate by finite differences in our DFT code, 5 runs (152 atoms): 1,304 to 4,819 s each on 16 vCPUs (AMD EPYC, Intel Xeon)."]}